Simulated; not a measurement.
{"formula": "Cr3FeRh4", "space_group": "I4/mmm", "property": "electric field gradients and quadrupole couplings", "method": {"name": "r²SCAN", "program": "dft", "known_error": "In our tests on 74 crystals, none a known magnet or with a U, 83 quadrupole couplings lay typically 10% from the measured ones, but small ones can be far off, and in four salts with nearly degenerate d orbitals Fe's Mössbauer splittings were mostly 1.6 to 3 times too large."}, "notes": ["The gradients are for atoms at rest. Vzz is the tensor's principal value of largest size. A coupling is the size of eQVzz/h, for the isotope's tabulated quadrupole moment Q (Stone, IAEA, INDC(NDS)-0833, 2021). A site's number counts its element's sites in the structure's order.", "The gradients are those of the magnetic state, whose order, uneven filling of the orbitals or slight distortion can give a site a gradient or an asymmetry that the structure's symmetry forbids. Where it makes a site's atoms differ, the largest is given. An NQR line leaves out the hyperfine field of that order, which would split it.", "The remaining notes are on the crystal's structure and ground state.", "r²SCAN puts the magnetic metals Cr, Fe and Co too low in energy beside many of their compounds, so one that has been made can seem unstable, most of all where that element is among its competing phases.", "r²SCAN can give a metal moments that are too large, or that the real one lacks, and can choose the wrong order.", "r²SCAN's large moments on Cr made several metals' volumes over 5% too large in our tests."], "caution": "Some of these results are doubtful; see the notes after them.", "values": {"sites": {"Cr1": {"Vzz_1e21_V_per_m2": -0.53, "asymmetry": 0.0, "Vzz_axis": "along c", "isotope": "53Cr", "quadrupole_coupling_size_MHz": 1.94, "highest_NQR_line_MHz": 0.968}, "Cr2": {"Vzz_1e21_V_per_m2": -0.89, "asymmetry": 0.0, "Vzz_axis": "along c", "isotope": "53Cr", "quadrupole_coupling_size_MHz": 3.24, "highest_NQR_line_MHz": 1.62}, "Fe": {"Vzz_1e21_V_per_m2": -1.13, "asymmetry": 0.0}, "Rh": {"Vzz_1e21_V_per_m2": 2.51, "asymmetry": 0.44}}}, "structure": {"cell": {"a": 3.842, "c": 14.54}, "sites": [["Cr", "2a", 0, 0, 0], ["Cr", "4e", 0, 0, 0.2519], ["Fe", "2b", 0, 0, 0.5], ["Rh", "8g", 0, 0.5, 0.1231]], "relaxed_in": "r²SCAN", "starting_structure": "a calculated one from the Alexandria database"}, "ground_state": {"method": "r²SCAN", "program": "dft", "energy_above_hull_meV_per_atom": 7, "magnetic_order": "antiferromagnetic"}, "notes_on_the_results": {"notes": ["At Cr1, a coarser mesh of k-points changes the gradient by 14%.", "At Cr2, a coarser mesh of k-points changes the gradient by 6%.", "By Löwdin's projections, Cr1's d orbitals hold 4.96 electrons, and dxy + dx²−y² − (dxz + dyz)/2 − dz² is −0.01, with z along the axis of Vzz; Cr2's d orbitals hold 4.94 electrons, and dxy + dx²−y² − (dxz + dyz)/2 − dz² is +0.04, with z along the axis of Vzz. These counts move charge from anions to cations, so they compare only between sites with like neighbours, and to about 0.03 electron. A positive imbalance makes Vzz more positive, but uneven p orbitals, which aren't counted, often outweigh it.", "At Fe and Rh, a coarser mesh of k-points may change the gradient by up to a quarter, or by 0.04 × 10²¹ V/m² where it is small."]}, "run_times": {"this_property": ["r²SCAN single point with electric field gradients, 2 runs (16 atoms, spin-polarised): 39 s (864 k-points) and 48 s (400 k-points) on 16 vCPUs (AMD EPYC).", "r²SCAN single point (16 atoms, 392 k-points, spin-polarised): 37 s on 16 vCPUs (AMD EPYC).", "Together these used 33 vCPU-minutes."]}}